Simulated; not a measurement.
{"formula": "V6Ni16Si7", "space_group": "Fm-3m", "property": "Raman spectrum", "method": {"name": "harmonic modes at Γ, from force constants by displacements in r²SCAN", "program": "The DFT code, with our own scripts for the modes and their symmetries", "known_error": "In our tests on 8 metals, half of 23 measured Raman lines were met within 2.1%, but three were 13 to 15% off."}, "notes": ["The lines' areas aren't calculated.", "The magnetic order has less symmetry than the atoms, and the modes are averaged over its domains, so any splitting that it causes is left out.", "Scattering by magnons is left out.", "The k-points can move a metal's low modes far: in our tests a denser mesh raised one by half in one metal, and made a large imaginary one real in another.", "The remaining notes are on the crystal's structure and ground state.", "r²SCAN can give a metal moments that are too large, or that the real one lacks, and can choose the wrong order."], "caution": "Some of these results are doubtful; see the notes after them.", "structure": {"cell": {"a": 10.997}, "sites": [["V", "24e", 0.303, 0, 0], ["Ni", "32f", 0.117, 0.117, 0.117], ["Ni", "32f", 0.3324, 0.3324, 0.3324], ["Si", "4a", 0, 0, 0], ["Si", "24d", 0, 0.25, 0.25]], "relaxed_in": "r²SCAN", "starting_structure": "a calculated one from the Materials Project"}, "values": {"lines_allowed_by_symmetry": 11, "strongest_line_cm-1": null, "strongest_line_percent_of_area": null, "strongest_line_efficiency_1e-9_per_cm_per_sr": null, "total_efficiency_1e-9_per_cm_per_sr": null, "lines": [{"frequency_cm-1": 118, "symmetry": "Eg", "kinetic_energy_and_motion": "V 87%"}, {"frequency_cm-1": 132, "symmetry": "T2g", "kinetic_energy_and_motion": "Ni 65%, V 35%"}, {"frequency_cm-1": 158, "symmetry": "A1g", "kinetic_energy_and_motion": "V 99%"}, {"frequency_cm-1": 197, "symmetry": "T2g", "kinetic_energy_and_motion": "Ni 93%"}, {"frequency_cm-1": 209, "symmetry": "Eg", "kinetic_energy_and_motion": "Ni 87%"}, {"frequency_cm-1": 226, "symmetry": "T2g", "kinetic_energy_and_motion": "Ni 52%, V 48%"}, {"frequency_cm-1": 232, "symmetry": "A1g", "kinetic_energy_and_motion": "Ni 99%"}, {"frequency_cm-1": 232, "symmetry": "T2g", "kinetic_energy_and_motion": "Ni 92%"}, {"frequency_cm-1": 293, "symmetry": "Eg", "kinetic_energy_and_motion": "Ni 100%"}, {"frequency_cm-1": 307, "symmetry": "T2g", "kinetic_energy_and_motion": "Ni 98%"}, {"frequency_cm-1": 308, "symmetry": "A1g", "kinetic_energy_and_motion": "Ni 100%"}], "optical_modes_by_where_symmetry_allows_them": {"Raman": "3A1g + 3Eg + 5T2g", "infrared": "9T1u", "neither Raman nor infrared": "3A2u + 3Eu + 3T1g + 5T2u"}}, "ground_state": {"method": "r²SCAN", "program": "dft", "energy_above_hull_meV_per_atom": 0, "magnetic_order": "ferrimagnetic"}, "notes_on_the_results": {"notes": ["In frozen waves, with the same functional and other k-points, the mode nearest to the one at 118 cm⁻¹ lies at 129, so that frequency is doubtful.", "In r²SCAN the crystal has no gap, so any laser would be in resonance.", "A separate calculation of its harmonic spectrum, by frozen waves, found no imaginary mode at its own wavevectors.", "The remaining notes are on the crystal's structure and ground state.", "A non-collinear magnetic order, of which none was calculated, is likely to be lower.", "In its magnetic order, a distortion shifts atoms by up to 0.02 Å, which is averaged out in the structure that is given."]}, "run_times": {"this_property": ["r²SCAN finite-difference Γ-point phonons with their ground state (29 atoms, 7×7×7 k-mesh, spin-polarised): 2.1 h on 16 vCPUs (AMD EPYC)."]}}